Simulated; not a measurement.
{"formula": "Ca2PtInO6", "space_group": "P2_1/c", "property": "relaxed structure and formation energy", "method": {"name": "r²SCAN", "program": "our DFT code", "known_error": "On oxides and halides in our tests, it missed measured formation enthalpies by 0.07 eV per atom and volumes by 1% on average. Its competing phases and elements may have used any of our builds. Put on one zero, their energies agreed within 0.13 meV per atom in nine of ten, but about one magnetic run in fifty ended in another state."}, "notes": ["A learned potential took the relaxation's first steps, and DFT finished it. No distortion of lower symmetry was looked for, except any that an order of spins or orbitals brings, so the crystal may be unstable against one.", "The values with spin–orbit coupling rest on a further run, with no atom moved and the spins started along c. All the others leave it out. In our tests on six compounds, our DFT code and VASP differed by 0.01 eV per atom on average in the coupling's effect on the formation energy.", "The hull is built from a list of measured and predicted phases of these elements, in the same method. Most of those were relaxed by a learned potential and then loosely by DFT, which in a few left the potential's cell as it was.", "In our tests the cohesive energies of 22 transition metals missed by 0.4 eV per atom on average, and a compound carries its elements' errors in proportion.", "The states at the Fermi level are averaged over about 0.1 eV.", "A label such as O1 counts that element's sites, in the structure's order.", "The formation energy is relative to fcc Ca, fcc Pt, tetragonal In and O₂ molecules.", "Our list of phases has no other structure of this formula, so none was compared.", "Without a U, r²SCAN can turn an insulating oxide or halide with moments into a metal.", "r²SCAN can give a metal moments that are too large, or that the real one lacks, and can choose the wrong order."], "caution": "Some of these results are doubtful; see the notes after them.", "values": {"formation_energy_eV_per_atom": -1.983, "energy_above_hull_meV_per_atom": 52, "cohesive_energy_eV_per_atom": 4.91, "band_gap_eV": 0.0, "states_at_fermi_level_per_eV_per_atom": 0.43, "unenhanced_sommerfeld_coefficient_mJ_per_K2_per_mol_of_atoms": 1.01, "density_g_per_cm3": 6.59, "volume_Å3_per_atom": 12.25, "magnetic_order": "ferromagnetic", "kind_of_order_is_decided_in_this_method": false, "net_moment_μB_per_formula_unit": 0.89, "formation_energy_with_spin_orbit_eV_per_atom": -2.002, "band_gap_with_spin_orbit_eV": 0.0, "dimensions_of_bonding": 3, "is_polar": false, "nearest_neighbours_Å": {"Pt–O": 1.99, "In–O": 2.14, "Ca–O": 2.31}, "neighbours": {"Ca": "8 O at 2.31 to 2.79 Å [1 more O at 3.31 Å]", "Pt": "6 O at 1.99 Å [PtO₆ octahedron]", "In": "6 O (4 at 2.14 and 2 at 2.17 Å) [InO₆ octahedron]", "O1": "1 Pt at 1.99 Å, 1 In at 2.17 Å and 3 Ca (1 at 2.33, 1 at 2.58 and 1 at 2.78 Å)", "O2": "1 Pt at 1.99 Å, 1 In at 2.14 Å and 3 Ca (1 at 2.32, 1 at 2.59 and 1 at 2.79 Å)", "O3": "1 Pt at 1.99 Å, 1 In at 2.14 Å and 2 Ca at 2.31 and 2.37 Å"}, "shortest_distances_of_other_pairs_Å": {"Ca–Pt": 3.18, "Ca–In": 3.18, "Ca–Ca": 3.83, "Pt–In": 3.92}, "lowest_mixture_of_other_formulas": [{"formula": "Ca5Pt3O12", "space_group": "P-62m", "share_of_atoms": 0.667, "formation_energy_eV_per_atom": -2.027, "structure_is_from": "our own calculations"}, {"formula": "CaIn2O4", "space_group": "Pnma", "share_of_atoms": 0.233, "formation_energy_eV_per_atom": -2.264, "structure_is_by_analogy": true}, {"formula": "In2O3", "space_group": "Ia-3", "share_of_atoms": 0.083, "formation_energy_eV_per_atom": -1.851, "structure_is_from": "the Materials Project"}, {"formula": "O2", "space_group": "C2/m", "share_of_atoms": 0.017, "formation_energy_eV_per_atom": -0.028, "structure_is_from": "the Materials Project"}], "energy_above_that_mixture_meV_per_atom": 52}, "structure": {"cell": {"a": 5.479, "b": 5.702, "c": 9.538, "beta": 124.68}, "sites": [["Ca", "4e", 0.233, 0.0617, 0.75], ["Pt", "2a", 0, 0, 0], ["In", "2d", 0.5, 0, 0.5], ["O", "4e", 0.1217, 0.2087, 0.4407], ["O", "4e", 0.2391, 0.6892, 0.444], ["O", "4e", 0.3495, 0.0417, 0.239]], "relaxed_in": "r²SCAN", "before_relaxation": {"source": "a calculated one from the Alexandria database", "space_group": "P2_1/c", "cell": {"a": 5.552, "b": 5.768, "c": 9.662, "beta": 124.69}, "sites": [["Ca", "4e", 0.2329, 0.0617, 0.7499], ["Pt", "2a", 0, 0, 0], ["In", "2d", 0.5, 0, 0.5], ["O", "4e", 0.1189, 0.2078, 0.4385], ["O", "4e", 0.2383, 0.6883, 0.4422], ["O", "4e", 0.3526, 0.0444, 0.239]]}}, "notes_on_the_results": {"notes": ["Through its 8 O, Ca shares faces with 1 Pt and 1 In, edges with 4 Ca, 2 Pt and 2 In, and corners with 6 Ca, 1 Pt and 1 In. Through its 6 O, Pt shares faces with 2 Ca, edges with 4 Ca, and corners with 2 Ca and 6 In. Through its 6 O, In shares faces with 2 Ca, edges with 4 Ca, and corners with 2 Ca and 6 Pt.", "The magnetic order is undecided, since the lowest states are too close to rank with confidence.", "Its states at the Fermi level have no value with spin–orbit coupling, since the ground state and the further runs with it and without it don't all have the same net moment, which may or may not be the coupling's doing.", "The moments vanish in a run with spin–orbit coupling, so the magnetic order that is given may exist only without it."]}, "run_times": {"relaxation_and_ground_state": ["The learned potential PET-MAD, first guess at the structure, which DFT may not use (20 atoms): 12 s on 4 vCPUs (AMD EPYC).", "Our DFT code, r²SCAN single point, 2 runs (20 atoms): 8 s (72 k-points, light settings) and 23 s (36 k-points, spin-polarised) on 4 vCPUs (AMD EPYC).", "Our DFT code, r²SCAN single point, 14 runs (spin-polarised): from 8 s (20 atoms, 72 k-points, light settings) to 48 s (40 atoms, 210 k-points) on 16 vCPUs (AMD EPYC), summing to 5.0 min.", "Our DFT code, r²SCAN relaxation (20 atoms, 160 k-points, spin-polarised, 5 steps): 30 s on 16 vCPUs (AMD EPYC).", "Our DFT code, r²SCAN single point with band energies, 3 runs (20 atoms, 420 k-points, spin-polarised): from 34 s (bands at 21 k-points) to 53 s (bands at 272 k-points) on 16 vCPUs (AMD EPYC), summing to 2.1 min.", "Our DFT code, r²SCAN single point with density of states (20 atoms, 72 k-points, 576-point k-mesh for the density of states, spin-polarised): 36 s on 16 vCPUs (AMD EPYC).", "Our DFT code, r²SCAN+SOC single point with density of states, 2 runs (20 atoms, 72 k-points, 576-point k-mesh for the density of states): 2.1 min each on 16 vCPUs (AMD EPYC).", "Our DFT code, r²SCAN+SOC single point with density of states (20 atoms, 72 k-points, 576-point k-mesh for the density of states): 7.5 min on 32 vCPUs (AMD EPYC).", "Together these used 7.4 vCPU-hours."]}}